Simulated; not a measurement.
{"formula": "BaSiN2", "space_group": "Cmce", "property": "point defect", "of": {"defect": "Si vacancy"}, "method": {"name": "r²SCAN supercell at one k-point, searched from several starting structures in PBEsol, corrected for its size, and set against HSE06's band edges", "program": "VASP 6.6.1, with our DFT code for the band edges and the permittivity, and pydefect 0.10.1 for the correction", "known_error": "This sort of defect wasn't checked systematically, but donors' levels deeper than 0.1 eV were 0.4 eV from measured ones on average, and anion vacancies' 0.6 eV; formation energies were 0.5 eV off for Schottky and Frenkel pairs, nearly all in halides, and a like calculation of neutral oxygen vacancies was 0.8 eV off."}, "notes": ["Charges from +4 to −4 were calculated, in a supercell of 64 atoms whose images lie 9.9 Å apart. There, at one mean-value k-point, away from Γ, VASP relaxed 73 defect structures with PBEsol, and then, with r²SCAN, the best at each charge that the defect held. A relaxation stops, often at its first step in the second functional, once it is predicted to gain under 4 meV more in the first or 8 meV in the second, and that gain is counted. One that runs out of steps may have up to 50 meV left. The size correction (after Kumagai and Oba) uses a static permittivity of 14.2 to 15.8 by axis.", "At a charge of −2 or above, the vacancy's holes can bond the anions around it in many ways. So further starting structures brought those anions together, or moved one towards the empty site. The most promising new structures, if any, were also relaxed in r²SCAN, and count where it finds them clearly lower. A still lower one isn't ruled out.", "The remaining notes are on the crystal's structure and ground state.", "The gap in r²SCAN is typically 20 to 30% too narrow, by our tests."], "caution": "Some of these results are doubtful; see the notes after them.", "structure": {"cell": {"a": 5.612, "b": 11.447, "c": 7.594}, "sites": [["Ba", "8f", 0, 0.1639, 0.0639], ["Si", "8f", 0, 0.0487, 0.6402], ["N", "8e", 0.25, 0.4045, 0.25], ["N", "8f", 0, 0.1012, 0.4201]], "relaxed_in": "r²SCAN", "starting_structure": "a measured one from the Crystallography Open Database"}, "values": {"host_band_gap_eV": 4.12, "stable_charges": null, "transition_levels": [{"charges": "+4/+3", "above_valence_band_eV": 0.55, "below_conduction_band_eV": 3.58}, {"charges": "+3/+2", "above_valence_band_eV": null, "below_conduction_band_eV": null}, {"charges": "+2/+1", "above_valence_band_eV": null, "below_conduction_band_eV": null}, {"charges": "+1/0", "above_valence_band_eV": 1.65, "below_conduction_band_eV": 2.47}, {"charges": "0/-3", "above_valence_band_eV": 1.73, "below_conduction_band_eV": 2.4}, {"charges": "-3/-4", "above_valence_band_eV": 2.25, "below_conduction_band_eV": 1.87}], "formation_energy_with_fermi_level_at_valence_band_top_eV": {"+4": 2.17, "+3": 2.72, "+2": null, "+1": 4.22, "0": 5.87, "-1": 7.61, "-2": 9.45, "-3": 11.05, "-4": 13.3}, "formation_energy_with_fermi_level_in_mid_gap_eV": 4.87, "growth_for_these_energies": {"favours_the_defect": "most", "chemical_potentials_from_elements_at_0_K_eV": {"Si": -3.04}, "in_equilibrium_with": ["N₂ gas at 1000 K and 1 bar", "solid Ba₁₂N₇ from our own calculations"]}, "opposite_growth": {"chemical_potentials_from_elements_at_0_K_eV": {"Si": -0.28}, "in_equilibrium_with": ["solid Ba₂Si₅N₈ from the Materials Project", "solid Ba₃Si₄ from the Materials Project"], "adds_to_formation_energy_eV": 2.76}, "unpaired_electrons": {"+4": 0, "+3": 1, "+2": 0, "+1": 1, "0": 0, "-3": 1, "-4": 0}, "capture_of_a_carrier": {"charge_before": -4, "captures": "hole", "zero_phonon_line_eV": 2.25, "relaxation_energy_eV": 0.58, "mean_phonon_energy_meV": 56, "huang_rhys_factor": 10.5, "classical_barrier_to_nonradiative_capture_eV": 1.2, "emission_peak_if_radiative_eV": 1.67, "emission_width_at_300_K_eV": 0.48}}, "ground_state": {"method": "r²SCAN", "program": "our DFT code", "energy_above_hull_meV_per_atom": 0, "magnetic_order": "none"}, "notes_on_the_results": {"notes": ["Aligned by the mean electrostatic potential, HSE06's valence-band top lies 0.57 eV below r²SCAN's, and its conduction-band bottom 0.21 eV above r²SCAN's, whose gap is 3.34 eV with the supercell's settings. Unless it is said below, a deep level stays put while those edges move, so its depth changes by that edge's shift.", "The level (0/−3) takes more than one electron at once (negative U), and there the charge −1 lies 0.02 eV higher and −2 lies 0.13 eV higher.", "At a charge of −4, one Ba atom nearby moves 1.2 Å towards the site, and then has 5 N at 2.48 to 2.89 Å. At a charge of −3, with one unpaired electron and 60% of the atoms' spin on one N, one Ba atom nearby moves 1.2 Å towards the site, and then has 5 N at 2.49 to 2.88 Å. At a charge of 0, one N atom nearby moves 2.9 Å, into the empty site, and then has 2 N at 1.34 Å. At a charge of +1, with one unpaired electron and 71% of the atoms' spin on one Si and three N, one N atom nearby moves 2.8 Å, into the empty site, and then has 2 N at 1.32 Å. At a charge of +3, with one unpaired electron and 74% of the atoms' spin on one Si and three N, one N atom nearby moves 2.4 Å, into the empty site, and then has 3 N at 1.32 to 1.38 Å.", "At a charge of +2 it or the atoms near it can rearrange, but the best such structure that was found misses being stable by 0.20 eV where it comes nearest: one N atom nearby moves 1.8 Å, into the empty site, and then has 2 N at 1.32 to 1.35 Å.", "At a charge of −4 the defect can capture a hole from the valence-band top, which frees 2.25 eV. The atoms then move, by 2.1 amu^½ Å in mass-weighted distance, and give 0.58 eV to phonons, so the emission peaks at 1.67 eV. Of that relaxation, 0.32 eV is the correction for the cell's size, mostly for the ions' polarisation beyond it. The motion and its forces are only those within the cell. By the forces that set off that motion, the phonons' mean energy is 56 meV, and so the Huang–Rhys factor is 10. That makes the band 0.42 eV wide at half its height in the cold, and 0.48 eV at 300 K. The two states' parabolas cross 1.2 eV up, which is the classical barrier to capture without light. Any error in HSE06's gap passes into these energies. Stiff modes rule the phonons' mean energy, so the Huang–Rhys factor is a lower bound. In our tests in GaN, this method's emission peaks were 0.15 to 0.9 eV too low.", "The closed shell at a charge of +2 came out unstable beside a stable open one, from whose structure it wasn't started. So a lower form or spin of it may have been missed, and its energy and levels aren't settled.", "These numbers aren't settled, and are only for information. The charges that came out stable are +4, +3, +1, 0, −3 and −4. With the Fermi level at the valence-band top, the formation energy came out at 3.67 eV at a charge of +2. Counted from the valence-band top, the runs put the level (+3/+1) at 0.75 eV.", "N₂ is taken as no richer than at 1000 K and 1 bar, and all else is at 0 K. With the Fermi level less than 0.80 eV below the conduction-band bottom its energy is below zero, so it would form until it had pushed the Fermi level back.", "The size correction reaches 2.9 eV, so the energy at a charge of +4, −3 and −4 is less sure. The level (+4/+3) lies inside r²SCAN's own valence band, and would leave the gap if it moved with that edge to HSE06's. Its structure at a charge of +4 isn't described here, and may differ by bonds that are broken or made. At a charge of +3 it has in effect become N on Si's site beside a vacancy of N. No barrier to that change was calculated, so a plain vacancy may persist, with other levels. Only the nearest neighbours are listed, so longer bonds may be left out. HSE06 often makes so wide a gap too narrow, by a few tenths of an eV or, in the widest, by over 2 eV, so levels may lie further from one edge or both than is given, and one just inside the true gap may be missed. The edges' error also passes into the formation energies of charged states, and of those with a shallow or localised carrier."]}, "run_times": {"this_property": ["Our DFT code, r²SCAN single point (16 atoms, 45 k-points): 7 s on 4 vCPUs (AMD EPYC).", "Our DFT code, HSE06 single point with band energies (16 atoms, 32 k-points, bands at 4 k-points): 44 s on 16 vCPUs (AMD EPYC).", "Our DFT code, r²SCAN single point with band energies (16 atoms, 90 k-points, bands at 4 k-points): 12 s on 4 vCPUs (AMD EPYC).", "Our DFT code, r²SCAN DFPT Γ-point phonons, permittivity and Born charges with their ground state (16 atoms, 45 k-points, further k-points of its own for the field's response): 33 s on 16 vCPUs (AMD EPYC).", "pydefect, finite-size charge corrections, 79 runs: 2 to 3 s each on 4 vCPUs, summing to 2.9 min.", "Its runs, timed or not, include those on the perfect crystal, and any on an element, but not those behind its hull of competing phases."]}}